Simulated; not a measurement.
{"formula": "Mn3Pd12In", "space_group": "P4/mmm", "property": "Bader charges", "method": {"name": "r²SCAN, with Bader's analysis of the density", "program": "our DFT code", "known_error": "In our tests on over 100 crystals, our DFT code's and VASP's mean charges of an element differed by 0.01 e in the median, and by about 0.3 e at most, in perchlorates, where our DFT code's match a calculation with all the electrons."}, "notes": ["A Bader charge is not an oxidation state: in a salt it's usually smaller, and in an alloy it also counts how the atoms share the space.", "Our own script averages the atoms' charges, and gives any maximum of the density on a bond between two like atoms of a non-metal or metalloid to those atoms.", "Electrons between the atoms, as in an electride, count as an atom's unless the density has a maximum there.", "The remaining notes are on the crystal's structure and ground state.", "r²SCAN can give a metal moments that are too large, or that the real one lacks, and can choose the wrong order."], "caution": "The crystal's structure or ground state is in some doubt; see the notes after the results.", "values": {"mean_charges_e": {"Mn": 0.97, "Pd": -0.31, "In": 0.84}, "mean_basin_volumes_Å3": {"Mn": 10.9, "Pd": 16.3, "In": 14.5}}, "structure": {"cell": {"a": 3.923, "c": 15.729}, "sites": [["Mn", "1a", 0, 0, 0], ["Mn", "2g", 0, 0, 0.2469], ["Pd", "1c", 0.5, 0.5, 0], ["Pd", "1d", 0.5, 0.5, 0.5], ["Pd", "2h", 0.5, 0.5, 0.2458], ["Pd", "4i", 0, 0.5, 0.123], ["Pd", "4i", 0, 0.5, 0.3693], ["In", "1b", 0, 0, 0.5]], "relaxed_in": "r²SCAN", "starting_structure": "a calculated one from the Alexandria database"}, "ground_state": {"method": "r²SCAN", "program": "our DFT code", "energy_above_hull_meV_per_atom": 12, "magnetic_order": "ferromagnetic", "kind_of_order_is_decided_in_this_method": false}, "notes_on_the_results": {"notes": ["The remaining notes are on the crystal's structure and ground state.", "The magnetic order is undecided, since the lowest states are too close to rank with confidence."]}, "run_times": {"this_property": ["Our DFT code, r²SCAN single point with Bader charges (16 atoms, 1,152 k-points, spin-polarised): 1.8 min on 16 vCPUs (AMD EPYC)."]}}